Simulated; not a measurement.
{"material": "amorphous Zr₀.₆Ta₀.₄O₂.₂ on 4H-SiC", "family": "amorphous insulators on GaN and silicon carbide", "design": {"channel": "4H-SiC", "host": "Zr", "guest": "Ta", "share": 0.4, "nitrogen": 0}, "what": "one periodic stack of amorphous Zr₀.₆Ta₀.₄O₂.₂ and 4H-SiC(0001), with two interfaces", "formula": "Ta12Zr18C120H24O78Si120", "method": "Quenched from the melt with the learned potential PET-MAD, and partly relaxed in r²SCAN with the channel's inner planes held. The barriers use this stack's line-up, HSE06 edges for the channel, and dielectric-dependent PBE0 edges for the vibrating glass. The channel is two mirrored halves, whose backs are capped with hydrogen and face each other across a gap.", "check_against_measurements": {"summary": "Barriers for holes were compared with 18 photoemission values from three groups, mostly of simple oxides on GaN. A change of insulator within one group's values was 0.63 eV off, against 1.03 eV for predicting no change, but among the metal oxides alone it was hardly better than predicting no change. Barriers for electrons failed the same check (1.6 eV off, no better than no change), and oxynitrides, the interface's own dipole and the other properties are unchecked.", "properties": {"barrier for holes": {"bar": "missed, with an error in a change of 0.63 eV, where 0.5 was allowed and predicting no change gives 1.03", "least_change_taken_as_resolved": "0.65 eV"}}, "failed": {"barrier for electrons": "an error in a change of 1.63 eV, against a bar of 0.50 and 1.60 for predicting no change"}}, "known_limit": "Against 12 measured cases on GaN and SiC, ten of this method's conduction edges were within about 0.8 eV, as often high as low. MgO's was about 3 eV too low, and that of an oxide of Al and Ti 1.5 eV too high. So a change in the barrier for electrons between insulators was no better than predicting none.", "caveats": ["By our own rule, a cell is partly crystallised if its cations' strongest Bragg peak is over half a perfect crystal's. Glassy ones have 0.15 to 0.4 of it, and some lie between.", "The hybrid's gaps of these glasses can miss those of real films by about 2 eV either way. Silica's is 9.9 eV against a measured 8.9 (Afanas'ev and Stesmans, 2000), and MgO's barriers on GaN are 2.3 eV for holes and 0.1 for electrons, against a measured 1.2 and 2.8 (Supardan and colleagues, 2019)."], "quench_ps": 13.8, "partly_crystallised": false, "strongest_bragg_peak_of_the_cations": 0.249, "barriers_ev": {"electrons": 0.319, "holes": 2.031}, "r2scan_gap_at_one_k_point_ev": 2.459, "largest_force_left_ev_angstrom": 0.063, "structure_from_learned_potential": {"lattice_angstrom": [[9.228, 5.328, 0.0], [-9.228, 5.328, 0.0], [0.0, 0.0, 46.451]], "sites_fractional": [["Si", 0.0002, 0.5024, 0.5896], ["Si", 0.1635, 0.8407, 0.5904], ["Si", 0.9988, 0.0038, 0.5898], ["Si", 0.168, 0.34, 0.5895], ["Si", 0.3296, 0.6745, 0.5907], ["Si", 0.3346, 0.1776, 0.5924], ["Si", 0.4984, 0.5083, 0.5898], ["Si", 0.6643, 0.836, 0.5904], ["Si", 0.5016, 0.0042, 0.5901], ["Si", 0.6688, 0.3386, 0.5895], ["Si", 0.8339, 0.6716, 0.5889], ["Si", 0.8327, 0.1707, 0.5889], ["C", 0.1634, 0.6719, 0.5768], ["C", 0.3339, 0.0072, 0.5782], ["C", 0.1667, 0.1712, 0.5771], ["C", 0.3318, 0.5071, 0.5763], ["C", 0.4985, 0.8365, 0.5766], ["C", 0.5015, 0.34, 0.5773], ["C", 0.667, 0.671, 0.5764], ["C", 0.8318, 0.003, 0.5768], ["C", 0.6667, 0.1713, 0.576], ["C", 0.8344, 0.5041, 0.5764], ["C", 0.9983, 0.8381, 0.5758], ["C", 0.0004, 0.3369, 0.5761], ["Si", 0.1661, 0.6676, 0.536], ["Si", 0.3334, 0.0016, 0.5366], ["Si", 0.1669, 0.1672, 0.5361], ["Si", 0.333, 0.5014, 0.5358], ["Si", 0.4995, 0.8336, 0.536], ["Si", 0.5, 0.3341, 0.5362], ["Si", 0.6666, 0.6673, 0.5358], ["Si", 0.8329, 0.0002, 0.5359], ["Si", 0.6664, 0.1673, 0.5356], ["Si", 0.8335, 0.5006, 0.5356], ["Si", 0.9997, 0.8341, 0.5355], ["Si", 0.0002, 0.334, 0.5356], ["C", 0.1667, 0.5, 0.5223], ["C", 0.3333, 0.8333, 0.5223], ["C", 0.1667, 1.0, 0.5223], ["C", 0.3333, 0.3333, 0.5223], ["C", 0.5, 0.6667, 0.5223], ["C", 0.5, 0.1667, 0.5223], ["C", 0.6667, 0.5, 0.5223], ["C", 0.8333, 0.8333, 0.5223], ["C", 0.6667, 1.0, 0.5223], ["C", 0.8333, 0.3333, 0.5223], ["C", 0.0, 0.6667, 0.5223], ["C", 0.0, 0.1667, 0.5223], ["Si", 0.1667, 0.5, 0.4816], ["Si", 0.3333, 0.8333, 0.4816], ["Si", 0.1667, 1.0, 0.4816], ["Si", 0.3333, 0.3333, 0.4816], ["Si", 0.5, 0.6667, 0.4816], ["Si", 0.5, 0.1667, 0.4816], ["Si", 0.6667, 0.5, 0.4816], ["Si", 0.8333, 0.8333, 0.4816], ["Si", 0.6667, 1.0, 0.4816], ["Si", 0.8333, 0.3333, 0.4816], ["Si", 0.0, 0.6667, 0.4816], ["Si", 0.0, 0.1667, 0.4816], ["C", 0.1667, 0.6667, 0.468], ["C", 0.3333, 0.0, 0.468], ["C", 0.1667, 0.1667, 0.468], ["C", 0.3333, 0.5, 0.468], ["C", 0.5, 0.8333, 0.468], ["C", 0.5, 0.3333, 0.468], ["C", 0.6667, 0.6667, 0.468], ["C", 0.8333, 0.0, 0.468], ["C", 0.6667, 0.1667, 0.468], ["C", 0.8333, 0.5, 0.468], ["C", 0.0, 0.8333, 0.468], ["C", 0.0, 0.3333, 0.468], ["Si", 0.1667, 0.6667, 0.4273], ["Si", 0.3333, 0.0, 0.4273], ["Si", 0.1667, 0.1667, 0.4273], ["Si", 0.3333, 0.5, 0.4273], ["Si", 0.5, 0.8333, 0.4273], ["Si", 0.5, 0.3333, 0.4273], ["Si", 0.6667, 0.6667, 0.4273], ["Si", 0.8333, 0.0, 0.4273], ["Si", 0.6667, 0.1667, 0.4273], ["Si", 0.8333, 0.5, 0.4273], ["Si", 0.0, 0.8333, 0.4273], ["Si", 0.0, 0.3333, 0.4273], ["C", 1.0, 0.5, 0.4139], ["C", 0.1667, 0.8333, 0.4139], ["C", 0.0, 0.0, 0.4139], ["C", 0.1667, 0.3333, 0.4139], ["C", 0.3333, 0.6667, 0.4139], ["C", 0.3333, 0.1667, 0.4139], ["C", 0.5, 0.5, 0.4139], ["C", 0.6667, 0.8333, 0.4139], ["C", 0.5, 1.0, 0.4139], ["C", 0.6667, 0.3333, 0.4139], ["C", 0.8333, 0.6667, 0.4139], ["C", 0.8333, 0.1667, 0.4139], ["Si", 1.0, 0.5, 0.3731], ["Si", 0.1667, 0.8333, 0.3731], ["Si", 0.0, 0.0, 0.3731], ["Si", 0.1667, 0.3333, 0.3731], ["Si", 0.3333, 0.6667, 0.3731], ["Si", 0.3333, 0.1667, 0.3731], ["Si", 0.5, 0.5, 0.3731], ["Si", 0.6667, 0.8333, 0.3731], ["Si", 0.5, 1.0, 0.3731], ["Si", 0.6667, 0.3333, 0.3731], ["Si", 0.8333, 0.6667, 0.3731], ["Si", 0.8333, 0.1667, 0.3731], ["C", 0.1667, 0.6667, 0.3596], ["C", 0.3333, 0.0, 0.3596], ["C", 0.1667, 0.1667, 0.3596], ["C", 0.3333, 0.5, 0.3596], ["C", 0.5, 0.8333, 0.3596], ["C", 0.5, 0.3333, 0.3596], ["C", 0.6667, 0.6667, 0.3596], ["C", 0.8333, 0.0, 0.3596], ["C", 0.6667, 0.1667, 0.3596], ["C", 0.8333, 0.5, 0.3596], ["C", 0.0, 0.8333, 0.3596], ["C", 0.0, 0.3333, 0.3596], ["H", 0.1667, 0.6667, 0.3365], ["H", 0.3333, 0.0, 0.3365], ["H", 0.1667, 0.1667, 0.3365], ["H", 0.3333, 0.5, 0.3365], ["H", 0.5, 0.8333, 0.3365], ["H", 0.5, 0.3333, 0.3365], ["H", 0.6667, 0.6667, 0.3365], ["H", 0.8333, 0.0, 0.3365], ["H", 0.6667, 0.1667, 0.3365], ["H", 0.8333, 0.5, 0.3365], ["H", 0.0, 0.8333, 0.3365], ["H", 0.0, 0.3333, 0.3365], ["Si", 0.9966, 0.5039, 0.9993], ["Si", 0.1683, 0.8363, 0.0001], ["Si", 0.0036, 0.0047, 0.9982], ["Si", 0.1674, 0.3335, 0.9987], ["Si", 0.3316, 0.6663, 0.0006], ["Si", 0.3363, 0.1714, 1.0], ["Si", 0.5014, 0.5043, 0.0012], ["Si", 0.6671, 0.8353, 0.9993], ["Si", 0.5001, 0.9999, 0.9993], ["Si", 0.668, 0.3366, 0.0001], ["Si", 0.8327, 0.6672, 1.0], ["Si", 0.8323, 0.1648, 0.9977], ["C", 0.1662, 0.6683, 0.0134], ["C", 0.3353, 0.003, 0.0129], ["C", 0.1688, 0.1687, 0.0135], ["C", 0.3327, 0.5013, 0.0132], ["C", 0.499, 0.8338, 0.0134], ["C", 0.5015, 0.3364, 0.0139], ["C", 0.6677, 0.6699, 0.0135], ["C", 0.8352, 0.0012, 0.0127], ["C", 0.6662, 0.167, 0.0123], ["C", 0.8319, 0.5012, 0.0143], ["C", 0.0011, 0.8356, 0.0124], ["C", 0.9991, 0.3348, 0.0115], ["Si", 0.1663, 0.6667, 0.0541], ["Si", 0.3338, 0.0006, 0.054], ["Si", 0.1668, 0.1669, 0.0539], ["Si", 0.3329, 0.5, 0.0541], ["Si", 0.5, 0.8336, 0.0541], ["Si", 0.5003, 0.3338, 0.0543], ["Si", 0.6671, 0.6674, 0.0541], ["Si", 0.834, 0.0005, 0.0535], ["Si", 0.6667, 0.1665, 0.0536], ["Si", 0.833, 0.5, 0.0544], ["Si", 0.0001, 0.834, 0.0536], ["Si", 0.9995, 0.3332, 0.0531], ["C", 0.1667, 0.5, 0.0676], ["C", 0.3333, 0.8333, 0.0676], ["C", 0.1667, 1.0, 0.0676], ["C", 0.3333, 0.3333, 0.0676], ["C", 0.5, 0.6667, 0.0676], ["C", 0.5, 0.1667, 0.0676], ["C", 0.6667, 0.5, 0.0676], ["C", 0.8333, 0.8333, 0.0676], ["C", 0.6667, 1.0, 0.0676], ["C", 0.8333, 0.3333, 0.0676], ["C", 0.0, 0.6667, 0.0676], ["C", 0.0, 0.1667, 0.0676], ["Si", 0.1667, 0.5, 0.1084], ["Si", 0.3333, 0.8333, 0.1084], ["Si", 0.1667, 1.0, 0.1084], ["Si", 0.3333, 0.3333, 0.1084], ["Si", 0.5, 0.6667, 0.1084], ["Si", 0.5, 0.1667, 0.1084], ["Si", 0.6667, 0.5, 0.1084], ["Si", 0.8333, 0.8333, 0.1084], ["Si", 0.6667, 1.0, 0.1084], ["Si", 0.8333, 0.3333, 0.1084], ["Si", 0.0, 0.6667, 0.1084], ["Si", 0.0, 0.1667, 0.1084], ["C", 0.1667, 0.6667, 0.122], ["C", 0.3333, 0.0, 0.122], ["C", 0.1667, 0.1667, 0.122], ["C", 0.3333, 0.5, 0.122], ["C", 0.5, 0.8333, 0.122], ["C", 0.5, 0.3333, 0.122], ["C", 0.6667, 0.6667, 0.122], ["C", 0.8333, 0.0, 0.122], ["C", 0.6667, 0.1667, 0.122], ["C", 0.8333, 0.5, 0.122], ["C", 0.0, 0.8333, 0.122], ["C", 0.0, 0.3333, 0.122], ["Si", 0.1667, 0.6667, 0.1626], ["Si", 0.3333, 0.0, 0.1626], ["Si", 0.1667, 0.1667, 0.1626], ["Si", 0.3333, 0.5, 0.1626], ["Si", 0.5, 0.8333, 0.1626], ["Si", 0.5, 0.3333, 0.1626], ["Si", 0.6667, 0.6667, 0.1626], ["Si", 0.8333, 0.0, 0.1626], ["Si", 0.6667, 0.1667, 0.1626], ["Si", 0.8333, 0.5, 0.1626], ["Si", 0.0, 0.8333, 0.1626], ["Si", 0.0, 0.3333, 0.1626], ["C", 1.0, 0.5, 0.1761], ["C", 0.1667, 0.8333, 0.1761], ["C", 0.0, 0.0, 0.1761], ["C", 0.1667, 0.3333, 0.1761], ["C", 0.3333, 0.6667, 0.1761], ["C", 0.3333, 0.1667, 0.1761], ["C", 0.5, 0.5, 0.1761], ["C", 0.6667, 0.8333, 0.1761], ["C", 0.5, 1.0, 0.1761], ["C", 0.6667, 0.3333, 0.1761], ["C", 0.8333, 0.6667, 0.1761], ["C", 0.8333, 0.1667, 0.1761], ["Si", 1.0, 0.5, 0.2168], ["Si", 0.1667, 0.8333, 0.2168], ["Si", 0.0, 0.0, 0.2168], ["Si", 0.1667, 0.3333, 0.2168], ["Si", 0.3333, 0.6667, 0.2168], ["Si", 0.3333, 0.1667, 0.2168], ["Si", 0.5, 0.5, 0.2168], ["Si", 0.6667, 0.8333, 0.2168], ["Si", 0.5, 1.0, 0.2168], ["Si", 0.6667, 0.3333, 0.2168], ["Si", 0.8333, 0.6667, 0.2168], ["Si", 0.8333, 0.1667, 0.2168], ["C", 0.1667, 0.6667, 0.2304], ["C", 0.3333, 0.0, 0.2304], ["C", 0.1667, 0.1667, 0.2304], ["C", 0.3333, 0.5, 0.2304], ["C", 0.5, 0.8333, 0.2304], ["C", 0.5, 0.3333, 0.2304], ["C", 0.6667, 0.6667, 0.2304], ["C", 0.8333, 0.0, 0.2304], ["C", 0.6667, 0.1667, 0.2304], ["C", 0.8333, 0.5, 0.2304], ["C", 0.0, 0.8333, 0.2304], ["C", 0.0, 0.3333, 0.2304], ["H", 0.1667, 0.6667, 0.2534], ["H", 0.3333, 0.0, 0.2534], ["H", 0.1667, 0.1667, 0.2534], ["H", 0.3333, 0.5, 0.2534], ["H", 0.5, 0.8333, 0.2534], ["H", 0.5, 0.3333, 0.2534], ["H", 0.6667, 0.6667, 0.2534], ["H", 0.8333, 0.0, 0.2534], ["H", 0.6667, 0.1667, 0.2534], ["H", 0.8333, 0.5, 0.2534], ["H", 0.0, 0.8333, 0.2534], ["H", 0.0, 0.3333, 0.2534], ["O", 0.0302, 0.7012, 0.6692], ["O", 0.3229, 0.6698, 0.9643], ["O", 0.0344, 0.4592, 0.6795], ["Zr", 0.6469, 0.1699, 0.6523], ["O", 0.0629, 0.5129, 0.8003], ["O", 0.841, 0.6707, 0.6249], ["O", 0.0121, 0.7396, 0.7991], ["O", 0.3528, 0.188, 0.9643], ["O", 0.4876, 0.5212, 0.6245], ["O", 0.2953, 0.6785, 0.7572], ["O", 0.7203, 0.1519, 0.905], ["Zr", 0.5976, 0.6926, 0.659], ["O", 0.0795, 0.0257, 0.7982], ["O", 0.3556, 0.5613, 0.6701], ["Zr", 0.8036, 0.9332, 0.8646], ["O", 0.2139, 0.7669, 0.9079], ["Ta", 0.1897, 0.229, 0.7905], ["Ta", 0.9011, 0.2824, 0.8921], ["O", 0.3398, 0.2106, 0.627], ["O", 0.5084, 0.0219, 0.7285], ["O", 0.5976, 0.7941, 0.6972], ["O", 0.9383, 0.0131, 0.7101], ["Ta", 0.2661, 0.6169, 0.795], ["O", 0.7668, 0.8639, 0.8177], ["Zr", 0.8614, 0.5296, 0.6525], ["Zr", 0.3489, 0.3576, 0.6568], ["O", 0.745, 0.6376, 0.7179], ["O", 0.7219, 0.0873, 0.8057], ["O", 0.2894, 0.6127, 0.8711], ["Zr", 0.1467, 0.1779, 0.9342], ["O", 0.9836, 0.5238, 0.965], ["O", 0.8986, 0.8474, 0.7557], ["Zr", 0.6525, 0.1526, 0.7661], ["O", 0.4768, 0.8695, 0.9112], ["O", 0.9081, 0.3868, 0.8572], ["Zr", 0.8555, 0.3512, 0.7159], ["O", 0.9587, 0.5255, 0.7405], ["O", 0.3543, 0.3101, 0.9161], ["Zr", 0.5168, 0.5025, 0.7847], ["O", 0.1552, 0.0142, 0.9078], ["Ta", 0.5025, 0.3638, 0.9417], ["O", 0.1573, 0.9947, 0.6787], ["Zr", 0.8964, 0.2816, 0.8223], ["O", 0.062, 0.2566, 0.8133], ["O", 0.5138, 0.6919, 0.7942], ["O", 0.031, 0.2273, 0.9075], ["Ta", 0.781, 0.83, 0.7193], ["O", 0.577, 0.8806, 0.8536], ["O", 0.1463, 0.8501, 0.6251], ["O", 0.3132, 0.6899, 0.6254], ["O", 0.2339, 0.8662, 0.8602], ["O", 0.834, 0.1776, 0.6243], ["Ta", 0.8567, 0.5423, 0.936], ["O", 0.5018, 0.5036, 0.9654], ["O", 0.7723, 0.338, 0.7936], ["Zr", 0.4772, 0.8246, 0.7343], ["O", 0.656, 0.8259, 0.6253], ["O", 0.4869, 0.1365, 0.6762], ["O", 0.9297, 0.4403, 0.914], ["O", 0.6885, 0.3449, 0.6256], ["Zr", 0.3392, 0.9992, 0.7021], ["Ta", 0.5821, 0.8784, 0.811], ["Zr", 0.1519, 0.1471, 0.7151], ["O", 0.4914, 0.9811, 0.9627], ["O", 0.4881, 0.4815, 0.7445], ["O", 0.0213, 0.0218, 0.9634], ["O", 0.8749, 0.1366, 0.8571], ["O", 0.8193, 0.1934, 0.7437], ["O", 0.2426, 0.0424, 0.7329], ["O", 0.958, 0.872, 0.8612], ["Ta", 0.3655, 0.7983, 0.8722], ["O", 0.7681, 0.9121, 0.9052], ["Ta", 0.9123, 0.8391, 0.7944], ["O", 0.9968, 0.9944, 0.6253], ["Ta", 0.086, 0.8513, 0.8868], ["O", 0.1492, 0.2428, 0.7524], ["O", 0.3687, 0.2853, 0.6979], ["Zr", 0.2257, 0.6451, 0.6648], ["O", 0.9948, 0.49, 0.6258], ["O", 0.8138, 0.1453, 0.9629], ["O", 0.9433, 0.6999, 0.9102], ["O", 0.3904, 0.2866, 0.7955], ["Ta", 0.3241, 0.8158, 0.9421], ["Zr", 0.9973, 0.2834, 0.6552], ["O", 0.8259, 0.8015, 0.6717], ["O", 0.5218, 0.0149, 0.6249], ["Zr", 0.8974, 0.5425, 0.7794], ["O", 0.8279, 0.6568, 0.9651], ["O", 0.1682, 0.347, 0.625], ["O", 0.6673, 0.4586, 0.9175], ["O", 0.1757, 0.3275, 0.9641], ["O", 0.7374, 0.6012, 0.7886], ["O", 0.7451, 0.3976, 0.6843], ["O", 0.136, 0.2493, 0.6767], ["O", 0.6577, 0.8382, 0.9646], ["O", 0.3207, 0.7975, 0.6959], ["O", 0.5072, 0.934, 0.7776], ["Zr", 0.6844, 0.9862, 0.9346], ["Zr", 0.583, 0.4287, 0.7126], ["O", 0.6623, 0.3202, 0.7378], ["O", 0.8103, 0.1915, 0.6794], ["O", 0.1915, 0.8442, 0.9645], ["O", 0.6679, 0.858, 0.7478], ["O", 0.6654, 0.3477, 0.9645], ["Ta", 0.015, 0.8697, 0.6535], ["O", 0.2945, 0.4571, 0.7942], ["O", 0.3612, 0.7743, 0.8222], ["O", 0.5743, 0.4986, 0.6711]]}, "structure_after_r2scan": {"lattice_angstrom": [[9.228, 5.328, 0.0], [-9.228, 5.328, 0.0], [0.0, 0.0, 46.451]], "sites_fractional": [["Si", 0.998, 0.5007, 0.5907], ["Si", 0.164, 0.8353, 0.5894], ["Si", 0.999, 0.0, 0.5915], ["Si", 0.1665, 0.3355, 0.5907], ["Si", 0.3292, 0.668, 0.5908], ["Si", 0.3347, 0.1708, 0.5914], ["Si", 0.4989, 0.5016, 0.5894], ["Si", 0.6632, 0.8314, 0.5908], ["Si", 0.5013, 0.0001, 0.5901], ["Si", 0.6674, 0.3322, 0.5893], ["Si", 0.8313, 0.668, 0.5888], ["Si", 0.8334, 0.1675, 0.5887], ["C", 0.1639, 0.6678, 0.5768], ["C", 0.3338, 0.0023, 0.5777], ["C", 0.1656, 0.1672, 0.5777], ["C", 0.3315, 0.5015, 0.5769], ["C", 0.4978, 0.8323, 0.577], ["C", 0.501, 0.3346, 0.5768], ["C", 0.6653, 0.6674, 0.5762], ["C", 0.8322, 0.9989, 0.5774], ["C", 0.6667, 0.1668, 0.5758], ["C", 0.8324, 0.5008, 0.5765], ["C", 0.9978, 0.8351, 0.5763], ["C", 0.0007, 0.3354, 0.5768], ["Si", 0.166, 0.6666, 0.536], ["Si", 0.3336, 0.0006, 0.5363], ["Si", 0.1662, 0.1665, 0.5364], ["Si", 0.3327, 0.5002, 0.5361], ["Si", 0.4995, 0.8328, 0.5361], ["Si", 0.5002, 0.3333, 0.536], ["Si", 0.6663, 0.6668, 0.5357], ["Si", 0.8332, 0.9993, 0.5362], ["Si", 0.6665, 0.1666, 0.5355], ["Si", 0.8332, 0.5, 0.5357], ["Si", 0.9994, 0.834, 0.5357], ["Si", 0.0006, 0.3341, 0.5359], ["C", 0.1667, 0.5, 0.5223], ["C", 0.3333, 0.8333, 0.5223], ["C", 0.1667, 1.0, 0.5223], ["C", 0.3333, 0.3333, 0.5223], ["C", 0.5, 0.6667, 0.5223], ["C", 0.5, 0.1667, 0.5223], ["C", 0.6667, 0.5, 0.5223], ["C", 0.8333, 0.8333, 0.5223], ["C", 0.6667, 1.0, 0.5223], ["C", 0.8333, 0.3333, 0.5223], ["C", 0.0, 0.6667, 0.5223], ["C", 0.0, 0.1667, 0.5223], ["Si", 0.1667, 0.5, 0.4816], ["Si", 0.3333, 0.8333, 0.4816], ["Si", 0.1667, 1.0, 0.4816], ["Si", 0.3333, 0.3333, 0.4816], ["Si", 0.5, 0.6667, 0.4816], ["Si", 0.5, 0.1667, 0.4816], ["Si", 0.6667, 0.5, 0.4816], ["Si", 0.8333, 0.8333, 0.4816], ["Si", 0.6667, 1.0, 0.4816], ["Si", 0.8333, 0.3333, 0.4816], ["Si", 0.0, 0.6667, 0.4816], ["Si", 0.0, 0.1667, 0.4816], ["C", 0.1667, 0.6667, 0.468], ["C", 0.3333, 0.0, 0.468], ["C", 0.1667, 0.1667, 0.468], ["C", 0.3333, 0.5, 0.468], ["C", 0.5, 0.8333, 0.468], ["C", 0.5, 0.3333, 0.468], ["C", 0.6667, 0.6667, 0.468], ["C", 0.8333, 0.0, 0.468], ["C", 0.6667, 0.1667, 0.468], ["C", 0.8333, 0.5, 0.468], ["C", 0.0, 0.8333, 0.468], ["C", 0.0, 0.3333, 0.468], ["Si", 0.1667, 0.6667, 0.4273], ["Si", 0.3333, 0.0, 0.4273], ["Si", 0.1667, 0.1667, 0.4273], ["Si", 0.3333, 0.5, 0.4273], ["Si", 0.5, 0.8333, 0.4273], ["Si", 0.5, 0.3333, 0.4273], ["Si", 0.6667, 0.6667, 0.4273], ["Si", 0.8333, 0.0, 0.4273], ["Si", 0.6667, 0.1667, 0.4273], ["Si", 0.8333, 0.5, 0.4273], ["Si", 0.0, 0.8333, 0.4273], ["Si", 0.0, 0.3333, 0.4273], ["C", 1.0, 0.5, 0.4139], ["C", 0.1667, 0.8333, 0.4139], ["C", 0.0, 0.0, 0.4139], ["C", 0.1667, 0.3333, 0.4139], ["C", 0.3333, 0.6667, 0.4139], ["C", 0.3333, 0.1667, 0.4139], ["C", 0.5, 0.5, 0.4139], ["C", 0.6667, 0.8333, 0.4139], ["C", 0.5, 1.0, 0.4139], ["C", 0.6667, 0.3333, 0.4139], ["C", 0.8333, 0.6667, 0.4139], ["C", 0.8333, 0.1667, 0.4139], ["Si", 1.0, 0.5, 0.3731], ["Si", 0.1667, 0.8333, 0.3731], ["Si", 0.0, 0.0, 0.3731], ["Si", 0.1667, 0.3333, 0.3731], ["Si", 0.3333, 0.6667, 0.3731], ["Si", 0.3333, 0.1667, 0.3731], ["Si", 0.5, 0.5, 0.3731], ["Si", 0.6667, 0.8333, 0.3731], ["Si", 0.5, 1.0, 0.3731], ["Si", 0.6667, 0.3333, 0.3731], ["Si", 0.8333, 0.6667, 0.3731], ["Si", 0.8333, 0.1667, 0.3731], ["C", 0.1667, 0.6667, 0.3596], ["C", 0.3333, 0.0, 0.3596], ["C", 0.1667, 0.1667, 0.3596], ["C", 0.3333, 0.5, 0.3596], ["C", 0.5, 0.8333, 0.3596], ["C", 0.5, 0.3333, 0.3596], ["C", 0.6667, 0.6667, 0.3596], ["C", 0.8333, 0.0, 0.3596], ["C", 0.6667, 0.1667, 0.3596], ["C", 0.8333, 0.5, 0.3596], ["C", 0.0, 0.8333, 0.3596], ["C", 0.0, 0.3333, 0.3596], ["H", 0.1667, 0.6667, 0.3365], ["H", 0.3333, 0.0, 0.3365], ["H", 0.1667, 0.1667, 0.3365], ["H", 0.3333, 0.5, 0.3365], ["H", 0.5, 0.8333, 0.3365], ["H", 0.5, 0.3333, 0.3365], ["H", 0.6667, 0.6667, 0.3365], ["H", 0.8333, 0.0, 0.3365], ["H", 0.6667, 0.1667, 0.3365], ["H", 0.8333, 0.5, 0.3365], ["H", 0.0, 0.8333, 0.3365], ["H", 0.0, 0.3333, 0.3365], ["Si", 0.9968, 0.5, 0.9994], ["Si", 0.1691, 0.8331, 0.0003], ["Si", 0.0038, 0.0013, 0.9985], ["Si", 0.1674, 0.3302, 0.9988], ["Si", 0.332, 0.6631, 0.0015], ["Si", 0.3364, 0.1686, 0.0003], ["Si", 0.5015, 0.5016, 0.0013], ["Si", 0.6673, 0.8318, 0.9999], ["Si", 0.5009, 0.9975, 0.9997], ["Si", 0.6677, 0.3334, 0.0003], ["Si", 0.8331, 0.6642, 0.9999], ["Si", 0.8322, 0.1613, 0.9977], ["C", 0.1658, 0.665, 0.0136], ["C", 0.3357, 0.0008, 0.013], ["C", 0.1688, 0.166, 0.0135], ["C", 0.3328, 0.4981, 0.0134], ["C", 0.4995, 0.8315, 0.0136], ["C", 0.5016, 0.3342, 0.014], ["C", 0.6681, 0.6668, 0.0136], ["C", 0.8354, 0.9986, 0.0129], ["C", 0.6669, 0.1649, 0.0123], ["C", 0.8323, 0.4984, 0.0142], ["C", 0.0014, 0.8327, 0.0122], ["C", 0.9992, 0.3319, 0.0114], ["Si", 0.166, 0.6661, 0.0542], ["Si", 0.3338, 0.0003, 0.054], ["Si", 0.1668, 0.1664, 0.0539], ["Si", 0.3328, 0.4993, 0.0542], ["Si", 0.5, 0.8333, 0.0542], ["Si", 0.5003, 0.3335, 0.0544], ["Si", 0.6672, 0.6668, 0.0542], ["Si", 0.8341, 1.0, 0.0536], ["Si", 0.6667, 0.1661, 0.0536], ["Si", 0.833, 0.4995, 0.0543], ["Si", 0.0002, 0.8333, 0.0536], ["Si", 0.9994, 0.3326, 0.0531], ["C", 0.1667, 0.5, 0.0676], ["C", 0.3333, 0.8333, 0.0676], ["C", 0.1667, 1.0, 0.0676], ["C", 0.3333, 0.3333, 0.0676], ["C", 0.5, 0.6667, 0.0676], ["C", 0.5, 0.1667, 0.0676], ["C", 0.6667, 0.5, 0.0676], ["C", 0.8333, 0.8333, 0.0676], ["C", 0.6667, 1.0, 0.0676], ["C", 0.8333, 0.3333, 0.0676], ["C", 0.0, 0.6667, 0.0676], ["C", 0.0, 0.1667, 0.0676], ["Si", 0.1667, 0.5, 0.1084], ["Si", 0.3333, 0.8333, 0.1084], ["Si", 0.1667, 1.0, 0.1084], ["Si", 0.3333, 0.3333, 0.1084], ["Si", 0.5, 0.6667, 0.1084], ["Si", 0.5, 0.1667, 0.1084], ["Si", 0.6667, 0.5, 0.1084], ["Si", 0.8333, 0.8333, 0.1084], ["Si", 0.6667, 1.0, 0.1084], ["Si", 0.8333, 0.3333, 0.1084], ["Si", 0.0, 0.6667, 0.1084], ["Si", 0.0, 0.1667, 0.1084], ["C", 0.1667, 0.6667, 0.122], ["C", 0.3333, 0.0, 0.122], ["C", 0.1667, 0.1667, 0.122], ["C", 0.3333, 0.5, 0.122], ["C", 0.5, 0.8333, 0.122], ["C", 0.5, 0.3333, 0.122], ["C", 0.6667, 0.6667, 0.122], ["C", 0.8333, 0.0, 0.122], ["C", 0.6667, 0.1667, 0.122], ["C", 0.8333, 0.5, 0.122], ["C", 0.0, 0.8333, 0.122], ["C", 0.0, 0.3333, 0.122], ["Si", 0.1667, 0.6667, 0.1626], ["Si", 0.3333, 0.0, 0.1626], ["Si", 0.1667, 0.1667, 0.1626], ["Si", 0.3333, 0.5, 0.1626], ["Si", 0.5, 0.8333, 0.1626], ["Si", 0.5, 0.3333, 0.1626], ["Si", 0.6667, 0.6667, 0.1626], ["Si", 0.8333, 0.0, 0.1626], ["Si", 0.6667, 0.1667, 0.1626], ["Si", 0.8333, 0.5, 0.1626], ["Si", 0.0, 0.8333, 0.1626], ["Si", 0.0, 0.3333, 0.1626], ["C", 1.0, 0.5, 0.1761], ["C", 0.1667, 0.8333, 0.1761], ["C", 0.0, 0.0, 0.1761], ["C", 0.1667, 0.3333, 0.1761], ["C", 0.3333, 0.6667, 0.1761], ["C", 0.3333, 0.1667, 0.1761], ["C", 0.5, 0.5, 0.1761], ["C", 0.6667, 0.8333, 0.1761], ["C", 0.5, 1.0, 0.1761], ["C", 0.6667, 0.3333, 0.1761], ["C", 0.8333, 0.6667, 0.1761], ["C", 0.8333, 0.1667, 0.1761], ["Si", 1.0, 0.5, 0.2168], ["Si", 0.1667, 0.8333, 0.2168], ["Si", 0.0, 0.0, 0.2168], ["Si", 0.1667, 0.3333, 0.2168], ["Si", 0.3333, 0.6667, 0.2168], ["Si", 0.3333, 0.1667, 0.2168], ["Si", 0.5, 0.5, 0.2168], ["Si", 0.6667, 0.8333, 0.2168], ["Si", 0.5, 1.0, 0.2168], ["Si", 0.6667, 0.3333, 0.2168], ["Si", 0.8333, 0.6667, 0.2168], ["Si", 0.8333, 0.1667, 0.2168], ["C", 0.1667, 0.6667, 0.2304], ["C", 0.3333, 0.0, 0.2304], ["C", 0.1667, 0.1667, 0.2304], ["C", 0.3333, 0.5, 0.2304], ["C", 0.5, 0.8333, 0.2304], ["C", 0.5, 0.3333, 0.2304], ["C", 0.6667, 0.6667, 0.2304], ["C", 0.8333, 0.0, 0.2304], ["C", 0.6667, 0.1667, 0.2304], ["C", 0.8333, 0.5, 0.2304], ["C", 0.0, 0.8333, 0.2304], ["C", 0.0, 0.3333, 0.2304], ["H", 0.1667, 0.6667, 0.2534], ["H", 0.3333, 0.0, 0.2534], ["H", 0.1667, 0.1667, 0.2534], ["H", 0.3333, 0.5, 0.2534], ["H", 0.5, 0.8333, 0.2534], ["H", 0.5, 0.3333, 0.2534], ["H", 0.6667, 0.6667, 0.2534], ["H", 0.8333, 0.0, 0.2534], ["H", 0.6667, 0.1667, 0.2534], ["H", 0.8333, 0.5, 0.2534], ["H", 0.0, 0.8333, 0.2534], ["H", 0.0, 0.3333, 0.2534], ["O", 0.0161, 0.6743, 0.6687], ["O", 0.3253, 0.6632, 0.9651], ["O", 0.0487, 0.3929, 0.6796], ["Zr", 0.6598, 0.1545, 0.6524], ["O", 0.0761, 0.4648, 0.7989], ["O", 0.831, 0.6699, 0.6248], ["O", 0.0235, 0.6918, 0.8007], ["O", 0.3526, 0.1849, 0.9645], ["O", 0.4972, 0.5049, 0.6246], ["O", 0.3104, 0.6202, 0.756], ["O", 0.7195, 0.1307, 0.9032], ["Zr", 0.6164, 0.6727, 0.6572], ["O", 0.0906, 0.977, 0.7984], ["O", 0.3735, 0.5314, 0.6697], ["Zr", 0.8122, 0.9039, 0.8651], ["O", 0.2257, 0.7576, 0.9086], ["Ta", 0.2033, 0.1806, 0.7917], ["Ta", 0.9007, 0.2657, 0.8913], ["O", 0.3435, 0.193, 0.6264], ["O", 0.5232, 0.9671, 0.7266], ["O", 0.6091, 0.7444, 0.6983], ["O", 0.9685, 0.9725, 0.7142], ["Ta", 0.2807, 0.568, 0.7943], ["O", 0.7751, 0.8208, 0.8184], ["Zr", 0.8322, 0.5132, 0.6519], ["Zr", 0.3631, 0.3365, 0.6567], ["O", 0.7689, 0.5989, 0.7168], ["O", 0.7308, 0.0428, 0.8049], ["O", 0.2996, 0.5963, 0.8739], ["Zr", 0.1522, 0.1717, 0.9349], ["O", 0.9841, 0.5158, 0.9647], ["O", 0.9063, 0.7899, 0.7573], ["Zr", 0.6686, 0.1057, 0.7637], ["O", 0.4871, 0.8521, 0.9127], ["O", 0.9151, 0.3565, 0.8545], ["Zr", 0.876, 0.3096, 0.714], ["O", 0.9701, 0.4804, 0.7397], ["O", 0.357, 0.3067, 0.9163], ["Zr", 0.5318, 0.4538, 0.7869], ["O", 0.1667, 0.0063, 0.9077], ["Ta", 0.5053, 0.362, 0.942], ["O", 0.1795, 0.9638, 0.6794], ["Zr", 0.907, 0.238, 0.8213], ["O", 0.0692, 0.2052, 0.8135], ["O", 0.5265, 0.6459, 0.7939], ["O", 0.0307, 0.2166, 0.9085], ["Ta", 0.8014, 0.79, 0.7195], ["O", 0.5846, 0.8483, 0.8533], ["O", 0.1479, 0.8426, 0.6243], ["O", 0.3131, 0.6685, 0.6259], ["O", 0.2594, 0.8581, 0.861], ["O", 0.8371, 0.1708, 0.6242], ["Ta", 0.8595, 0.5366, 0.936], ["O", 0.5019, 0.5005, 0.9655], ["O", 0.7857, 0.2927, 0.7917], ["Zr", 0.4915, 0.7708, 0.7335], ["O", 0.6558, 0.8167, 0.6261], ["O", 0.5017, 0.1105, 0.6789], ["O", 0.9128, 0.4177, 0.9131], ["O", 0.6835, 0.329, 0.6253], ["Zr", 0.3559, 0.9493, 0.7011], ["Ta", 0.5911, 0.8337, 0.8102], ["Zr", 0.1835, 0.1162, 0.7153], ["O", 0.4942, 0.9783, 0.963], ["O", 0.5187, 0.4354, 0.7464], ["O", 0.0221, 0.0161, 0.9636], ["O", 0.8805, 0.1061, 0.8579], ["O", 0.8397, 0.1526, 0.7422], ["O", 0.2805, 0.0165, 0.732], ["O", 0.9717, 0.849, 0.8611], ["Ta", 0.3825, 0.7823, 0.8741], ["O", 0.7813, 0.8966, 0.9059], ["Ta", 0.9214, 0.7894, 0.796], ["O", 0.9992, 0.9953, 0.628], ["Ta", 0.1067, 0.843, 0.8872], ["O", 0.1746, 0.2035, 0.7534], ["O", 0.3927, 0.2791, 0.6977], ["Zr", 0.2213, 0.5858, 0.6635], ["O", 0.9874, 0.4984, 0.6262], ["O", 0.815, 0.1383, 0.9629], ["O", 0.9604, 0.6947, 0.9112], ["O", 0.4026, 0.2381, 0.7975], ["Ta", 0.3321, 0.8109, 0.9434], ["Zr", 0.9929, 0.2039, 0.6558], ["O", 0.8385, 0.789, 0.6727], ["O", 0.5212, 0.0095, 0.6249], ["Zr", 0.9131, 0.4999, 0.779], ["O", 0.8292, 0.651, 0.9649], ["O", 0.1644, 0.3357, 0.6267], ["O", 0.67, 0.4613, 0.9179], ["O", 0.1761, 0.3213, 0.9641], ["O", 0.751, 0.5538, 0.7919], ["O", 0.7641, 0.3569, 0.6822], ["O", 0.1538, 0.2003, 0.6759], ["O", 0.6588, 0.8304, 0.9651], ["O", 0.3174, 0.7417, 0.6941], ["O", 0.5209, 0.8855, 0.7758], ["Zr", 0.6969, 0.9754, 0.9345], ["Zr", 0.6044, 0.3897, 0.7118], ["O", 0.6756, 0.2707, 0.7353], ["O", 0.8082, 0.1349, 0.6791], ["O", 0.1956, 0.8369, 0.9648], ["O", 0.6867, 0.8167, 0.7476], ["O", 0.664, 0.3421, 0.9646], ["Ta", 0.0302, 0.8525, 0.6542], ["O", 0.3097, 0.4089, 0.7977], ["O", 0.3708, 0.7287, 0.8202], ["O", 0.6141, 0.4802, 0.6687]]}, "definitions": "The barrier for holes is the channel's valence edge less the insulator's, and that for electrons is the insulator's conduction edge less the channel's. By our own rule, the glass's valence edge passes over one filled level for every 20 anions, which in oxides usually puts it 0.2 to 0.7 eV under the highest, and with nitrogen can put it further. Its conduction edge passes over up to as many empty levels that are spread over fewer than ten atoms.", "run_times": ["r²SCAN and HSE06 on the channel's crystal (8 atoms): 8 s on 16 vCPUs (Intel Xeon).", "melt, quench and vibrations of the glass with PET-MAD, 6 runs (96 atoms): 2,016 to 2,925 s each on 4 vCPUs (AMD EPYC).", "r²SCAN relaxation of the glass in the DFT code, 6 runs (96 atoms): 234 to 653 s each on 16 vCPUs (AMD EPYC, Intel Xeon).", "levels of the glass in the DFT code, once with HSE06 and twice with dielectric-dependent PBE0, 6 runs (96 atoms): 194 to 673 s each on 16 vCPUs (AMD EPYC, Intel Xeon).", "melt and quench of the insulator on the channel with PET-MAD, 10 runs (276 atoms): 805 to 3,908 s each on 16 vCPUs (AMD EPYC, Intel Xeon).", "r²SCAN relaxation of the stack in the DFT code, 10 runs (372 atoms): 192 to 626 s each on 16 vCPUs (AMD EPYC, Intel Xeon)."]}